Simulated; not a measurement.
{"material": "Re(0001) on TiO₂-ended SrTiO₃(001) (cubic perovskite structure)", "family": "metal films on oxides and halides", "design": {"metal": "Re(0001)", "substrate": "SrTiO3(001):TiO2"}, "interface": "Re(0001) on TiO₂-ended SrTiO₃(001) (cubic perovskite structure)", "metal_structure": "hcp", "model": "A clean film on a clean face, at 0 K. It is strained to a common cell with at least six of its atoms to a layer, and never to a smaller one or a multiple of that, even where the two lattices match, so it usually meets the face at many different sites. The work of adhesion is the work to part them, or twice the metal's surface energy if that is less. The contact angle follows from it by the Young–Dupré equation.", "method": "r²SCAN+rVV10 with PAW at 450 eV, in the DFT code. The learned potential PET-MAD searched for the face's reconstruction and the film's placing, and DFT relaxed the lowest that it found, with the ceramic's lower half held and the film's outer layers rigid. There is no dipole correction. Each material's crystal and surface energy, and an insulator's band edges, were calculated once beforehand, and aren't among this design's timed runs.", "check_against_measurements": {"summary": "The work of adhesion was compared with published wetting, mostly read at second hand (Harding 1970, Ogino 1973, Li 1992, Gladkikh 2015, and others). Nearly all is of liquid drops, whose works were divided by 0.78, the median ratio of the liquids' measured tensions to the calculated surface energies. On 46 pairs, changes were 0.73 J/m² off, against 0.84 for predicting none, but changes of substrate alone were no better than predicting none, and Fe, Co and Ni on silica came out about 1 J/m² too low. So the least change is supported only for a change of metal. A single contact angle, fitted to all pairs, does better, at 0.60. Pairs that reacted in the laboratory were left out, though some are allowed here, such as Ti on MgO. The angle was not scored, and the height and the barrier are unchecked. Three pairs that were found later, on Y₂O₃ and BaTiO₃, were missed by 0.4 to 0.6 J/m², and leave those figures nearly as they are. Only 16 of the listed crystals were compared, so the rest are unchecked, as are films of Sb, Bi and compounds.", "properties": {"work of adhesion": {"bar": "missed, with an error in a change of 0.73 J/m² where at most 0.45 was allowed, and 73% of signs right where 80% were needed", "least_change_taken_as_resolved": "0.8 J/m²"}}, "failed": {"a work of adhesion's change between two substrates": "an error in a change of 0.68 J/m², against a bar of 0.45 and 0.60 for predicting no change"}}, "warnings": ["A barrier below about 1 eV may be no barrier at all, since r²SCAN's Fermi level stops near its own conduction edge, which lies up to 0.8 eV below HSE06's.", "There is no Hubbard U, and no spin unless the metal is a magnet, so electrons that pass to the oxide's cations are poorly described."], "work_of_adhesion_J_per_m2": 1.76, "work_to_part_J_per_m2": 1.76, "work_to_part_before_sides_relax_J_per_m2": 2.51, "work_to_part_by_PET_MAD_J_per_m2": 1.56, "given_back_as_sides_relax_J_per_m2": {"film": 0.23, "ceramic": 0.52}, "contact_angle_degrees": 117, "metal_surface_energy_J_per_m2": 3.21, "ceramic_surface_energy_mean_of_both_faces_J_per_m2": 1.43, "first_layer_above_highest_ceramic_atom_angstrom": 1.83, "first_layer_to_nearest_ceramic_atom": {"Re–Sr": {"least_angstrom": 4.35, "mean_angstrom": 4.57, "film_atoms": 12, "film_atoms_near_the_least": 8, "near_means_within_angstrom": 0.35}, "Re–O": {"least_angstrom": 2.2, "mean_angstrom": 2.37, "film_atoms": 12, "film_atoms_near_the_least": 10, "near_means_within_angstrom": 0.35}, "Re–Ti": {"least_angstrom": 2.58, "mean_angstrom": 2.83, "film_atoms": 12, "film_atoms_near_the_least": 8, "near_means_within_angstrom": 0.35}}, "in_the_top_angstrom_of_a_cell_of_the_bare_face": "2 O and 1 Ti", "area_angstrom2": 75.9, "film_principal_strains": [0.0012, -0.0366], "angle_as_laid_between_film_shortest_in_plane_bond_and_face_shortest_repeat_degrees": 14.0, "k_mesh": [5, 2, 1], "electron_barrier_with_HSE06_edges_eV": 0.29, "ceramic_HSE06_gap_on_its_mesh_eV": 3.36, "barrier_range_over_the_middle_atoms_eV": 0.34, "barrier_definition": "The bulk's HSE06 conduction edge, lined up on the electrostatic potential at the slab's middle atoms, less the slab's r²SCAN+rVV10 Fermi level. The range is the span of those atoms' line-ups. That span is between single sites of a thin, relaxed slab, and isn't the mean's error. In 173 test designs the innermost atoms alone moved the mean by at most about 0.25 eV.", "bulk_HSE06_and_r2SCAN_edges_seconds_on_16_CPUs": 19, "structure_relaxed_by_PET_MAD": {"cell_angstrom": [[3.897, 3.897, 0.0], [-11.691, 7.794, 0.0], [0.0, 0.0, 29.808]], "elements": ["Sr", "Sr", "Sr", "Sr", "Sr", "O", "O", "O", "O", "O", "Ti", "Ti", "Ti", "Ti", "Ti", "O", "O", "O", "O", "O", "O", "O", "O", "O", "O", "Sr", "Sr", "Sr", "Sr", "Sr", "O", "O", "O", "O", "O", "Ti", "Ti", "Ti", "Ti", "Ti", "O", "O", "O", "O", "O", "O", "O", "O", "O", "O", "Sr", "Sr", "Sr", "Sr", "Sr", "O", "O", "O", "O", "O", "Ti", "Ti", "Ti", "Ti", "Ti", "O", "O", "O", "O", "O", "O", "O", "O", "O", "O", "Re", "Re", "Re", "Re", "Re", "Re", "Re", "Re", "Re", "Re", "Re", "Re", "Re", "Re", "Re", "Re", "Re", "Re", "Re", "Re", "Re", "Re", "Re", "Re", "Re", "Re", "Re", "Re", "Re", "Re", "Re", "Re", "Re", "Re", "Re", "Re", "Re", "Re", "Re", "Re", "Re", "Re", "Re", "Re", "Re", "Re", "Re", "Re"], "positions_angstrom": [[-7.793, 7.795, 5.688], [-3.896, 3.898, 5.688], [-3.896, 7.795, 5.688], [-11.69, 7.795, 5.688], [0.001, 3.898, 5.688], [-5.846, 9.743, 5.5], [-1.949, 5.846, 5.5], [-5.846, 5.846, 5.5], [1.948, 1.948, 5.5], [-1.949, 1.948, 5.5], [-5.844, 9.743, 7.4], [-1.947, 5.846, 7.4], [-5.844, 5.846, 7.4], [-9.741, 9.743, 7.4], [-1.947, 1.949, 7.4], [-7.794, 9.743, 7.446], [-3.897, 5.846, 7.446], [-7.794, 5.846, 7.446], [0.0, 1.949, 7.446], [0.0, 5.846, 7.446], [-5.844, 7.794, 7.447], [-1.947, 3.897, 7.447], [-5.844, 3.897, 7.447], [-9.741, 7.794, 7.447], [1.95, 3.897, 7.447], [-7.794, 7.794, 9.417], [-3.897, 3.897, 9.417], [-3.897, 7.794, 9.417], [0.0, 0.0, 9.417], [0.0, 3.897, 9.417], [-5.846, 9.743, 9.417], [-1.949, 5.846, 9.417], [-5.846, 5.846, 9.417], [1.948, 1.948, 9.417], [-1.949, 1.948, 9.417], [-5.864, 9.721, 11.331], [-1.95, 5.84, 11.324], [-5.844, 5.84, 11.329], [1.948, 1.955, 11.329], [-1.948, 1.957, 11.327], [-7.799, 9.739, 11.35], [-3.898, 5.808, 11.354], [-7.815, 5.869, 11.431], [0.023, 1.931, 11.423], [0.013, 5.888, 11.362], [-5.831, 7.792, 11.339], [-1.896, 3.899, 11.364], [-5.885, 3.901, 11.36], [-9.748, 7.795, 11.483], [1.942, 3.903, 11.35], [-7.79, 7.739, 13.292], [-3.904, 3.885, 13.226], [-3.862, 7.765, 13.23], [-7.828, 11.678, 13.284], [0.022, 3.95, 13.262], [-6.002, 9.57, 13.401], [-1.949, 5.856, 13.308], [-5.81, 5.871, 13.329], [2.066, 2.131, 13.421], [-1.961, 1.947, 13.34], [-5.759, 9.62, 15.294], [-1.949, 5.836, 15.271], [-5.698, 5.798, 15.28], [-9.851, 9.648, 15.29], [-1.976, 2.065, 15.278], [-7.89, 9.746, 15.915], [-3.828, 6.293, 15.334], [-7.848, 5.395, 15.331], [0.027, 2.482, 15.353], [-0.09, 5.546, 15.358], [-6.229, 7.649, 15.469], [-2.45, 3.94, 15.31], [-5.422, 3.941, 15.323], [-9.818, 7.78, 15.092], [2.253, 4.15, 15.567], [-9.744, 12.607, 17.65], [-7.147, 12.097, 17.766], [-11.726, 10.697, 17.53], [-9.05, 10.142, 17.719], [-6.596, 9.541, 17.752], [-3.932, 8.954, 17.546], [-1.399, 8.096, 17.525], [-4.649, 11.458, 17.758], [-5.955, 7.042, 17.596], [-3.447, 6.275, 17.532], [-12.221, 13.374, 17.549], [-10.374, 15.438, 17.506], [-11.31, 12.296, 19.793], [-8.705, 11.665, 19.877], [-9.345, 14.26, 19.712], [-10.655, 9.724, 19.834], [-8.049, 9.038, 19.906], [-5.403, 8.389, 19.815], [-2.844, 7.74, 19.726], [-6.085, 10.992, 19.893], [-3.47, 10.324, 19.795], [-4.797, 5.78, 19.745], [-13.879, 12.959, 19.702], [-11.927, 14.904, 19.728], [-9.784, 12.739, 22.083], [-7.185, 12.089, 22.083], [-11.732, 10.79, 22.083], [-9.134, 10.141, 22.083], [-6.536, 9.491, 22.083], [-3.938, 8.842, 22.083], [-1.34, 8.192, 22.083], [-4.587, 11.44, 22.083], [-5.886, 6.893, 22.083], [-3.288, 6.244, 22.083], [-12.382, 13.388, 22.083], [-10.433, 15.337, 22.083], [-11.299, 12.306, 24.308], [-8.701, 11.656, 24.308], [-9.35, 14.254, 24.308], [-10.649, 9.708, 24.308], [-8.051, 9.058, 24.308], [-5.453, 8.409, 24.308], [-2.855, 7.759, 24.308], [-6.103, 11.007, 24.308], [-3.505, 10.357, 24.308], [-4.804, 5.81, 24.308], [-13.897, 12.955, 24.308], [-11.948, 14.904, 24.308]]}, "structure_relaxed_by_DFT": {"cell_angstrom": [[3.897, 3.897, 0.0], [-11.691, 7.794, 0.0], [0.0, 0.0, 29.808]], "elements": ["Sr", "Sr", "Sr", "Sr", "Sr", "O", "O", "O", "O", "O", "Ti", "Ti", "Ti", "Ti", "Ti", "O", "O", "O", "O", "O", "O", "O", "O", "O", "O", "Sr", "Sr", "Sr", "Sr", "Sr", "O", "O", "O", "O", "O", "Ti", "Ti", "Ti", "Ti", "Ti", "O", "O", "O", "O", "O", "O", "O", "O", "O", "O", "Sr", "Sr", "Sr", "Sr", "Sr", "O", "O", "O", "O", "O", "Ti", "Ti", "Ti", "Ti", "Ti", "O", "O", "O", "O", "O", "O", "O", "O", "O", "O", "Re", "Re", "Re", "Re", "Re", "Re", "Re", "Re", "Re", "Re", "Re", "Re", "Re", "Re", "Re", "Re", "Re", "Re", "Re", "Re", "Re", "Re", "Re", "Re", "Re", "Re", "Re", "Re", "Re", "Re", "Re", "Re", "Re", "Re", "Re", "Re", "Re", "Re", "Re", "Re", "Re", "Re", "Re", "Re", "Re", "Re", "Re", "Re"], "positions_angstrom": [[-7.793, 7.795, 5.688], [-3.896, 3.898, 5.688], [-3.896, 7.795, 5.688], [-11.69, 7.795, 5.688], [0.001, 3.898, 5.688], [-5.846, 9.743, 5.5], [-1.949, 5.846, 5.5], [-5.846, 5.846, 5.5], [1.948, 1.948, 5.5], [-1.949, 1.948, 5.5], [-5.844, 9.743, 7.4], [-1.947, 5.846, 7.4], [-5.844, 5.846, 7.4], [-9.741, 9.743, 7.4], [-1.947, 1.949, 7.4], [-7.794, 9.743, 7.446], [-3.897, 5.846, 7.446], [-7.794, 5.846, 7.446], [0.0, 1.949, 7.446], [0.0, 5.846, 7.446], [-5.844, 7.794, 7.447], [-1.947, 3.897, 7.447], [-5.844, 3.897, 7.447], [-9.741, 7.794, 7.447], [1.95, 3.897, 7.447], [-7.794, 7.794, 9.417], [-3.897, 3.897, 9.417], [-3.897, 7.794, 9.417], [0.0, 0.0, 9.417], [0.0, 3.897, 9.417], [-5.846, 9.743, 9.417], [-1.949, 5.846, 9.417], [-5.846, 5.846, 9.417], [1.948, 1.948, 9.417], [-1.949, 1.948, 9.417], [-5.861, 9.741, 11.336], [-1.952, 5.847, 11.315], [-5.854, 5.844, 11.327], [1.952, 1.962, 11.333], [-1.948, 1.956, 11.327], [-7.796, 9.743, 11.342], [-3.905, 5.805, 11.348], [-7.812, 5.878, 11.413], [0.014, 1.934, 11.416], [0.002, 5.896, 11.352], [-5.829, 7.795, 11.352], [-1.903, 3.905, 11.35], [-5.9, 3.899, 11.349], [-9.75, 7.8, 11.455], [1.93, 3.908, 11.342], [-7.792, 7.786, 13.313], [-3.91, 3.909, 13.233], [-3.914, 7.769, 13.249], [-7.81, 11.711, 13.341], [-0.006, 3.94, 13.265], [-5.956, 9.635, 13.377], [-1.955, 5.854, 13.299], [-5.814, 5.834, 13.314], [2.06, 2.097, 13.363], [-1.981, 1.967, 13.31], [-5.786, 9.708, 15.28], [-1.972, 5.868, 15.218], [-5.805, 5.798, 15.24], [-9.812, 9.773, 15.256], [-2.043, 2.025, 15.228], [-7.797, 9.82, 15.751], [-3.829, 6.228, 15.315], [-7.816, 5.415, 15.289], [0.015, 2.379, 15.291], [-0.095, 5.531, 15.316], [-6.148, 7.664, 15.386], [-2.388, 3.908, 15.293], [-5.42, 3.927, 15.305], [-9.707, 7.829, 15.156], [2.178, 4.067, 15.395], [-9.708, 12.548, 17.582], [-7.106, 12.048, 17.717], [-11.696, 10.649, 17.478], [-8.996, 10.078, 17.71], [-6.565, 9.462, 17.728], [-3.906, 8.897, 17.468], [-1.356, 8.077, 17.483], [-4.606, 11.388, 17.696], [-5.901, 6.97, 17.606], [-3.382, 6.222, 17.531], [-12.225, 13.329, 17.515], [-10.352, 15.364, 17.482], [-11.266, 12.246, 19.688], [-8.665, 11.61, 19.779], [-9.326, 14.203, 19.644], [-10.622, 9.676, 19.738], [-8.01, 8.975, 19.814], [-5.366, 8.341, 19.739], [-2.796, 7.689, 19.656], [-6.048, 10.942, 19.787], [-3.438, 10.271, 19.72], [-4.758, 5.73, 19.667], [-13.848, 12.907, 19.644], [-11.895, 14.844, 19.671], [-9.753, 12.699, 22.036], [-7.155, 12.049, 22.036], [-11.702, 10.75, 22.036], [-9.104, 10.101, 22.036], [-6.506, 9.451, 22.036], [-3.908, 8.802, 22.036], [-1.31, 8.152, 22.036], [-4.557, 11.4, 22.036], [-5.856, 6.853, 22.036], [-3.258, 6.204, 22.036], [-12.351, 13.348, 22.036], [-10.403, 15.297, 22.036], [-11.268, 12.266, 24.261], [-8.67, 11.616, 24.261], [-9.32, 14.214, 24.261], [-10.619, 9.668, 24.261], [-8.021, 9.018, 24.261], [-5.423, 8.369, 24.261], [-2.825, 7.719, 24.261], [-6.072, 10.967, 24.261], [-3.474, 10.317, 24.261], [-4.773, 5.77, 24.261], [-13.867, 12.915, 24.261], [-11.918, 14.864, 24.261]]}, "notes_on_the_results": {"warnings": ["The ceramic's top, from which the height is taken, is at its highest O, and 0.51 Å above the bare face's. Of the atoms in its outer 1 Å, 3 of 10 O have risen by 0.14 to 0.51 Å and 2 of 5 Ti have risen by 0.10 to 0.13 Å. The rest have kept their heights within 0.1 Å."]}, "run_times": ["search of a film's placings with PET-MAD (123 atoms): 227 s on 16 vCPUs (AMD EPYC).", "r²SCAN+rVV10 relaxation of a slab, 5 runs (48 to 123 atoms): 99 to 481 s each on 16 vCPUs (AMD EPYC, Intel Xeon).", "r²SCAN+rVV10 levels of a slab (123 atoms): 116 s on 16 vCPUs (AMD EPYC)."]}